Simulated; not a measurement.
{"formula": "Ba3Fe2RhO9", "space_group": "P6_3mc", "property": "effective masses", "method": {"name": "r²SCAN+U without spin–orbit coupling or phonons, as the bare bands' conductivity masses, averaged over each edge's carriers at 300 K", "program": "The DFT code and BoltzTraP2 26.3.1"}, "notes": ["A carrier's mass is the harmonic mean over directions.", "The distance to the next band is the least at one k-point, among the states within 0.1 eV of the edge.", "A density-of-states mass is that of one band with both spins which would hold as many carriers.", "The moments are held in their order, which a real crystal may have lost at 300 K. Another order, even of nearly the same energy, can halve or double a heavy mass.", "These masses can depend strongly on the U, and with the same U two codes differed by a quarter in one of our tests. Real carriers in such a crystal may hop as small polarons, which are left out.", "The remaining notes are on the crystal's structure and ground state.", "r²SCAN+U can choose the wrong magnetic order, or give one to a crystal that really has none."], "caution": "Some of these results are doubtful; see the notes after them.", "values": {"electron_mass_mₑ": 2.7, "electron_masses_by_direction_mₑ": {"in the ab plane": 2.0, "along c": 9.4}, "electron_density_of_states_mass_mₑ": 5.7, "effective_density_of_conduction_states_at_300_K_per_cm3": 3.4e+20, "conduction_bottom_at": "Γ", "distance_to_the_next_conduction_band_of_its_spin_eV": 0.0, "distance_to_the_conduction_bottom_of_the_other_spin_eV": 2.32, "hole_mass_mₑ": 5.1, "hole_masses_by_direction_mₑ": {"in the ab plane": 5.2, "along c": 4.8}, "hole_density_of_states_mass_mₑ": 5.1, "effective_density_of_valence_states_at_300_K_per_cm3": 2.9e+20, "valence_top_at": "Γ", "distance_to_the_next_valence_band_of_its_spin_eV": 0.0, "distance_to_the_valence_top_of_the_other_spin_eV": 0.37}, "structure": {"cell": {"a": 5.74, "c": 14.092}, "sites": [["Ba", "2a", 0, 0, 0], ["Ba", "2b", "1/3", "2/3", 0.1585], ["Ba", "2b", "1/3", "2/3", 0.8415], ["Fe", "2a", 0, 0, 0.2418], ["Fe", "2b", "1/3", "2/3", 0.6036], ["Rh", "2b", "1/3", "2/3", 0.4082], ["O", "6c", 0.1704, 0.8296, 0.3329], ["O", "6c", 0.166, 0.834, 0.6694], ["O", "6c", 0.4842, 0.5158, 0.4958]], "relaxed_in": "r²SCAN+U (U = 2.5 eV on Fe)", "starting_structure": "a guess, made by putting other elements into another crystal's structure, and relaxing or resizing it with learned potentials"}, "ground_state": {"method": "r²SCAN+U", "program": "dft", "energy_above_hull_meV_per_atom": 0, "magnetic_order": "ferrimagnetic", "kind_of_order_is_decided_in_this_method": false}, "notes_on_the_results": {"notes": ["Two bands of one spin meet at the valence top, to within 5 meV.", "HSE06 puts the conduction bottom at L, so the electrons' masses may differ from these.", "The gap of these bands, 0.36 eV, is well under HSE06's, 1.01, but HSE06 can overstate the gaps of such compounds, so either may be the nearer.", "The real crystal may be a metal, without these band edges.", "The remaining notes are on the crystal's structure and ground state.", "The magnetic order is undecided, since the lowest states are too close to rank with confidence.", "Against the structure on which the magnetic orders were first compared, the lowest one's relaxation shifts atoms by up to 0.10 Å.", "The crystal has moments on Rh, which has no U, and in our tests on such compounds the gap in r²SCAN+U was typically a third of HSE06's.", "The ground state leaves out spin–orbit coupling, which is strong on Rh, and can change or remove the moments, and with them the order and any gap."], "on_the_method": {"known_error": "We have no test on magnets or on bands as narrow as its holes', whose masses depend strongly on the functional and the U, and whose real carriers often hop as small polarons."}}, "run_times": {"this_property": ["r²SCAN+U single point with band energies, 5 runs (30 atoms, 147 k-points, spin-polarised): from 36 s (bands at 16 k-points) to 4.5 min (bands at 320 k-points) on 16 vCPUs, summing to 12 min.", "BoltzTraP2, band interpolation and Boltzmann transport (30 atoms, 18 bands, 205 irreducible k-points): 8 s on 4 vCPUs (AMD EPYC).", "Together these used 3.3 vCPU-hours."]}}